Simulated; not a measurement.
{"material": "PdZn on 4H-SiC(000-1)", "family": "contacts to silicon carbide", "design": {"semiconductor": "4H-SiC", "face": "(000-1)", "contact": "PdZn"}, "name": "PdZn on 4H-SiC(000-1)", "semiconductor": "4H-SiC", "semiconductor_face": "(000-1)", "contact": "PdZn", "contact_structure": "relaxed from COD 1538775", "contact_space_group": "P4/mmm", "spin": "none, so any magnetic order is left out", "terminating_element": null, "segregated_element": null, "method": "Periodic cells of alternating semiconductor and contact, each with two interfaces and its own orientation of the contact, which takes the strain. The learned potential PET-MAD chose each cell's endings and arrangement. Our DFT code then relaxed all but the semiconductor's middle in r²SCAN (PAW, 480 eV). A barrier joins r²SCAN's Fermi level to the bulk's HSE06 band edges through the electrostatic potential in that middle, with spin–orbit coupling in the valence edge. It is the named face's, and the interface energy is the mean of that face's and the opposite one's. The interface energy is against the bulk semiconductor and the strained contact, whose strain energy is the learned potential's, at the chemical potentials given, which are in the middle of any range that is left free, and against the pure element for any added atoms. That with no reservoir has each cell at the potentials that favour it least, of those that the two crystals allow. A relaxation has settled once its forces are under 0.12 eV/Å and the next step promises under 0.03 eV, or once they are under 0.35 eV/Å and two steps have gained under 0.03 eV.", "check_against_measurements": {"summary": "This method failed its comparison with measurements on such contacts. Against 8 published barriers of cleanly laid or reacted contacts on bare 6H-SiC, it was 0.39 eV off (root mean square), and 0.18 eV too high on average. Seven more, on oxygen-covered 3C-SiC, were 0.71 eV too low. Over all 15, the difference between two contacts was 0.51 eV off, which is worse than the 0.41 eV of predicting none, and had the right sign in only 12 of 23 pairs that differ by 0.2 eV or more. Most compounds, and interface energies, are unchecked. The calculated gaps are 0.11 to 0.14 eV under the measured ones in Hara's thesis (Kyoto University). So these values are this method's, and aren't known to be a real contact's.", "properties": {}}, "notes": ["on this polar face the barrier is rough, as the potential's slope in the semiconductor's middle is followed in a straight line to the face", "every interface is clean and at 0 K; the search lets the outer 3 to 4 Å of each crystal mix, which for a reactive metal can take up most or all of the contact, as that may be only 11 Å thick", "the search is short and can miss the lowest arrangement, and the barriers have no image lowering or band bending", "the k-mesh is shifted to leave out the zone's centre, so states at a band's very edge aren't sampled; a negative barrier means that the Fermi level lies in the band, and its size is rough", "VASP supplied the band edges' small steps from the k-mesh to the true extrema, and the spin–orbit shift", "the search could add or remove outer atoms, so the element that meets the contact needn't be the one that usually ends this face"], "caution": "Some of these results are doubtful; see the notes after them.", "electron_barrier_eV": 1.3, "hole_barrier_eV": 1.84, "hse06_band_gap_eV": 3.14, "interface_energy_J_per_m2": 1.72, "interface_energy_with_no_reservoir_J_per_m2": 2.47, "values_are": "means over the cells", "cells_without_a_result": 0, "barrier_standard_error_eV": 0.16, "barrier_standard_error_is": "from the 0.27 eV by which such a contact's cells usually scatter", "chemical_potentials_against_the_elements_eV": {"Si": -0.36, "C": -0.36, "Pd": -0.6, "Zn": -0.6}, "cells": [{"contact_face": "(110)", "contact_strains_percent": [5.8, -0.8], "area_angstrom2": 57.4, "formula": "C56Pd29Si65Zn23", "electron_barrier_eV": 1.18, "hole_barrier_eV": 1.96, "interface_energy_J_per_m2": 1.64, "rough_electron_barrier_at_the_opposite_face_eV": 1.69, "k_mesh": [6, 4, 1], "largest_force_eV_per_angstrom": 0.079, "relaxation_settled": true, "thickest_mixed_layer_angstrom": 2.2, "contact_atoms": 52, "contact_atoms_over_3.6_angstrom_from_the_semiconductors": 26, "structure_from_the_learned_potential": {"lattice_angstrom": [[4.614, 2.664, 0.0], [-7.689, 7.991, 0.0], [1.33, -1.133, 36.091]], "species": ["Zn", "Zn", "Zn", "Pd", "Pd", "Zn", "Pd", "Pd", "Pd", "Si", "Pd", "Zn", "Zn", "Zn", "Pd", "Pd", "Si", "Si", "Si", "Si", "Si", "Si", "Si", "C", "C", "C", "C", "C", "C", "C", "Si", "Si", "Si", "Si", "Si", "Si", "Si", "C", "C", "C", "C", "C", "C", "C", "Si", "Si", "Si", "Si", "Si", "Si", "Si", "C", "C", "C", "C", "C", "C", "C", "Si", "Si", "Si", "Si", "Si", "Si", "Si", "C", "C", "C", "C", "C", "C", "C", "Si", "Si", "Si", "Si", "Si", "Si", "Si", "C", "C", "C", "C", "C", "C", "C", "Si", "Si", "Si", "Si", "Si", "Si", "Si", "C", "C", "C", "C", "C", "C", "C", "Si", "Si", "Si", "Si", "Si", "Si", "Si", "C", "C", "C", "C", "C", "C", "C", "Si", "Si", "Si", "Si", "Si", "Si", "Si", "C", "C", "C", "C", "C", "C", "C", "Si", "Si", "Si", "Si", "Si", "Si", "Si", "Pd", "Pd", "Pd", "Pd", "Pd", "Pd", "Zn", "Zn", "Zn", "Pd", "Pd", "Pd", "Zn", "Si", "Zn", "Zn", "Zn", "Zn", "Pd", "Pd", "Pd", "Pd", "Zn", "Zn", "Zn", "Zn", "Pd", "Pd", "Pd", "Pd", "Zn", "Zn", "Zn", "Zn", "Pd", "Pd", "Pd", "Pd"], "cartesian_positions_angstrom": [[-2.358, 5.878, -14.717], [3.84, 3.271, -14.706], [0.825, 4.564, -14.652], [-1.533, 3.25, -14.718], [1.592, 1.91, -14.712], [-5.317, 7.304, -14.675], [-2.962, 8.516, -14.714], [-0.121, 7.371, -14.649], [-0.72, 5.32, -12.747], [-1.571, 7.977, -12.728], [-7.018, 7.902, -12.72], [-4.592, 9.179, -12.723], [0.037, 2.618, -12.72], [-3.052, 3.919, -12.704], [-3.708, 6.569, -12.576], [2.354, 3.917, -12.557], [-0.06, 5.331, -10.456], [-1.562, 2.603, -10.448], [-3.091, 5.402, -10.426], [1.579, 2.704, -10.426], [-7.648, 7.976, -10.41], [-4.579, 7.97, -10.409], [-1.54, 7.999, -10.358], [-3.094, 3.562, -9.853], [-0.016, 3.541, -9.817], [1.568, 0.912, -9.788], [-3.07, 8.879, -9.733], [-1.552, 6.225, -9.733], [3.114, 3.536, -9.727], [-4.63, 6.22, -9.713], [-3.081, 3.558, -7.915], [-0.006, 3.547, -7.902], [-6.141, 8.889, -7.878], [-3.077, 8.882, -7.852], [-1.542, 6.217, -7.857], [3.086, 3.549, -7.852], [-4.615, 6.222, -7.838], [1.532, 4.445, -7.282], [-1.543, 4.432, -7.27], [0.008, 1.783, -7.255], [0.003, 7.1, -7.252], [-6.154, 7.116, -7.242], [-4.611, 9.769, -7.236], [-3.076, 7.107, -7.231], [0.004, 1.781, -5.356], [-6.152, 7.11, -5.347], [-4.614, 9.769, -5.346], [0.004, 7.101, -5.354], [-3.074, 7.105, -5.343], [1.534, 4.445, -5.368], [-1.539, 4.436, -5.363], [1.538, 0.892, -4.716], [-4.615, 6.215, -4.72], [-3.075, 8.882, -4.716], [-3.074, 3.551, -4.724], [-1.536, 6.212, -4.724], [3.074, 3.558, -4.727], [0.001, 3.555, -4.727], [1.538, 0.888, -2.832], [-4.614, 6.215, -2.832], [-3.076, 8.879, -2.832], [-3.076, 3.552, -2.832], [-1.538, 6.215, -2.832], [3.076, 3.552, -2.832], [0.0, 3.552, -2.832], [-4.614, 7.991, -2.209], [-3.076, 5.327, -2.209], [-1.538, 7.991, -2.209], [-1.538, 2.664, -2.209], [0.0, 5.327, -2.209], [0.0, 0.0, -2.209], [1.538, 2.664, -2.209], [-4.614, 7.991, -0.315], [-3.076, 5.327, -0.315], [-1.538, 7.991, -0.315], [-1.538, 2.664, -0.315], [0.0, 5.327, -0.315], [0.0, 0.0, -0.315], [1.538, 2.664, -0.315], [1.538, 0.888, 0.315], [-4.614, 6.215, 0.315], [-3.076, 8.879, 0.315], [-3.076, 3.552, 0.315], [-1.538, 6.215, 0.315], [3.076, 3.552, 0.315], [0.0, 3.552, 0.315], [1.538, 0.888, 2.203], [-4.614, 6.215, 2.203], [-3.076, 8.879, 2.203], [-3.076, 3.552, 2.203], [-1.538, 6.215, 2.203], [3.076, 3.552, 2.203], [0.0, 3.552, 2.203], [0.0, 1.776, 2.826], [-6.152, 7.103, 2.826], [-4.614, 9.767, 2.826], [0.0, 7.103, 2.826], [-3.076, 7.103, 2.826], [1.538, 4.44, 2.826], [-1.538, 4.44, 2.826], [-0.003, 1.779, 4.706], [-6.15, 7.095, 4.719], [-4.609, 9.763, 4.708], [0.004, 7.105, 4.73], [-3.079, 7.102, 4.723], [1.534, 4.443, 4.721], [-1.543, 4.439, 4.719], [1.539, 0.887, 5.317], [-4.613, 6.218, 5.387], [-3.076, 8.873, 5.368], [-3.073, 3.55, 5.386], [-1.539, 6.216, 5.347], [3.075, 3.548, 5.335], [-0.008, 3.554, 5.352], [1.534, 0.896, 7.178], [3.076, 3.534, 7.21], [-1.538, 6.214, 7.224], [-0.011, 3.547, 7.235], [-3.072, 8.873, 7.264], [-4.614, 6.228, 7.292], [-3.07, 3.542, 7.292], [1.529, 2.665, 7.818], [-7.674, 7.992, 7.821], [-3.067, 5.333, 7.898], [-0.009, 5.32, 7.875], [-1.533, 7.981, 7.892], [-4.639, 8.028, 7.891], [-1.528, 2.619, 7.885], [0.216, 0.257, 9.673], [1.347, 2.477, 9.682], [-1.523, 7.678, 9.767], [-2.799, 5.51, 9.771], [-4.934, 8.292, 9.755], [-0.221, 5.443, 9.75], [-1.288, 2.285, 9.745], [-3.399, 7.364, 11.189], [1.39, 4.334, 11.147], [-1.477, 4.04, 11.192], [3.231, 2.215, 11.188], [-6.178, 6.885, 11.21], [-4.332, 4.564, 11.253], [-0.223, 2.59, 13.077], [-2.763, 10.14, 13.368], [-4.033, 6.129, 13.388], [-1.771, 7.625, 13.425], [-2.866, 3.339, 13.459], [-5.058, 8.722, 13.4], [-0.765, 5.267, 13.298], [2.277, 3.404, 13.366], [-1.576, 2.803, 15.489], [1.194, 1.423, 15.376], [-0.082, 6.854, 15.308], [-3.371, 8.118, 15.359], [0.712, 4.058, 15.267], [3.492, 2.801, 15.396], [-2.383, 5.475, 15.356], [-5.687, 6.835, 15.405], [2.078, 3.498, 17.444], [-7.16, 7.434, 17.41], [-0.874, 4.787, 17.358], [-4.038, 6.144, 17.315], [-0.166, 2.113, 17.465], [-4.858, 8.788, 17.406], [-3.235, 3.486, 17.354], [-1.722, 7.461, 17.33], [1.358, 1.435, 19.43], [-3.246, 8.109, 19.369], [-1.766, 2.837, 19.424], [-0.179, 6.792, 19.311], [3.63, 2.792, 19.397], [-5.557, 6.761, 19.392], [0.585, 4.151, 19.45], [-2.502, 5.48, 19.341]]}, "structure_relaxed_in_r2scan": {"lattice_angstrom": [[4.614, 2.664, 0.0], [-7.689, 7.991, 0.0], [1.318, -1.132, 36.083]], "species": ["Zn", "Zn", "Zn", "Pd", "Pd", "Zn", "Pd", "Pd", "Pd", "Si", "Pd", "Zn", "Zn", "Zn", "Pd", "Pd", "Si", "Si", "Si", "Si", "Si", "Si", "Si", "C", "C", "C", "C", "C", "C", "C", "Si", "Si", "Si", "Si", "Si", "Si", "Si", "C", "C", "C", "C", "C", "C", "C", "Si", "Si", "Si", "Si", "Si", "Si", "Si", "C", "C", "C", "C", "C", "C", "C", "Si", "Si", "Si", "Si", "Si", "Si", "Si", "C", "C", "C", "C", "C", "C", "C", "Si", "Si", "Si", "Si", "Si", "Si", "Si", "C", "C", "C", "C", "C", "C", "C", "Si", "Si", "Si", "Si", "Si", "Si", "Si", "C", "C", "C", "C", "C", "C", "C", "Si", "Si", "Si", "Si", "Si", "Si", "Si", "C", "C", "C", "C", "C", "C", "C", "Si", "Si", "Si", "Si", "Si", "Si", "Si", "C", "C", "C", "C", "C", "C", "C", "Si", "Si", "Si", "Si", "Si", "Si", "Si", "Pd", "Pd", "Pd", "Pd", "Pd", "Pd", "Zn", "Zn", "Zn", "Pd", "Pd", "Pd", "Zn", "Si", "Zn", "Zn", "Zn", "Zn", "Pd", "Pd", "Pd", "Pd", "Zn", "Zn", "Zn", "Zn", "Pd", "Pd", "Pd", "Pd", "Zn", "Zn", "Zn", "Zn", "Pd", "Pd", "Pd", "Pd"], "cartesian_positions_angstrom": [[-2.373, 5.871, -14.739], [3.87, 3.271, -14.714], [0.823, 4.552, -14.622], [-1.532, 3.244, -14.71], [1.62, 1.911, -14.69], [-5.288, 7.308, -14.681], [-2.917, 8.518, -14.706], [-0.13, 7.365, -14.646], [-0.781, 5.299, -12.774], [-1.566, 7.926, -12.717], [-6.993, 7.942, -12.74], [-4.512, 9.151, -12.71], [0.06, 2.634, -12.706], [-3.096, 3.875, -12.697], [-3.691, 6.531, -12.619], [2.41, 3.892, -12.576], [-0.071, 5.332, -10.473], [-1.572, 2.596, -10.431], [-3.084, 5.398, -10.428], [1.574, 2.711, -10.419], [-7.664, 7.985, -10.42], [-4.59, 7.98, -10.41], [-1.544, 7.996, -10.356], [-3.101, 3.56, -9.85], [-0.022, 3.544, -9.817], [1.56, 0.915, -9.786], [-3.072, 8.883, -9.74], [-1.554, 6.229, -9.727], [3.109, 3.532, -9.704], [-4.632, 6.219, -9.724], [-3.086, 3.559, -7.914], [-0.009, 3.546, -7.903], [-6.144, 8.89, -7.881], [-3.078, 8.883, -7.862], [-1.546, 6.219, -7.862], [3.086, 3.545, -7.846], [-4.62, 6.221, -7.851], [1.53, 4.445, -7.273], [-1.545, 4.434, -7.263], [0.006, 1.783, -7.243], [0.0, 7.102, -7.246], [-6.156, 7.115, -7.238], [-4.613, 9.765, -7.226], [-3.08, 7.107, -7.229], [0.002, 1.781, -5.353], [-6.154, 7.109, -5.348], [-4.615, 9.766, -5.344], [0.002, 7.101, -5.355], [-3.077, 7.106, -5.346], [1.532, 4.444, -5.366], [-1.541, 4.436, -5.363], [1.536, 0.891, -4.712], [-4.616, 6.215, -4.717], [-3.075, 8.881, -4.712], [-3.076, 3.551, -4.721], [-1.538, 6.213, -4.721], [3.073, 3.556, -4.723], [-0.001, 3.555, -4.722], [1.538, 0.888, -2.832], [-4.614, 6.215, -2.832], [-3.076, 8.879, -2.832], [-3.076, 3.552, -2.832], [-1.538, 6.215, -2.832], [3.076, 3.552, -2.832], [0.0, 3.552, -2.832], [-4.614, 7.991, -2.209], [-3.076, 5.327, -2.209], [-1.538, 7.991, -2.209], [-1.538, 2.664, -2.209], [0.0, 5.327, -2.209], [0.0, 0.0, -2.209], [1.538, 2.664, -2.209], [-4.614, 7.991, -0.315], [-3.076, 5.327, -0.315], [-1.538, 7.991, -0.315], [-1.538, 2.664, -0.315], [0.0, 5.327, -0.315], [0.0, 0.0, -0.315], [1.538, 2.664, -0.315], [1.538, 0.888, 0.315], [-4.614, 6.215, 0.315], [-3.076, 8.879, 0.315], [-3.076, 3.552, 0.315], [-1.538, 6.215, 0.315], [3.076, 3.552, 0.315], [0.0, 3.552, 0.315], [1.538, 0.888, 2.203], [-4.614, 6.215, 2.203], [-3.076, 8.879, 2.203], [-3.076, 3.552, 2.203], [-1.538, 6.215, 2.203], [3.076, 3.552, 2.203], [0.0, 3.552, 2.203], [0.0, 1.776, 2.826], [-6.152, 7.103, 2.826], [-4.614, 9.767, 2.826], [0.0, 7.103, 2.826], [-3.076, 7.103, 2.826], [1.538, 4.44, 2.826], [-1.538, 4.44, 2.826], [-0.002, 1.78, 4.707], [-6.151, 7.096, 4.722], [-4.605, 9.764, 4.71], [0.004, 7.108, 4.734], [-3.08, 7.105, 4.727], [1.535, 4.444, 4.723], [-1.543, 4.438, 4.722], [1.54, 0.89, 5.311], [-4.614, 6.221, 5.382], [-3.075, 8.876, 5.373], [-3.073, 3.551, 5.384], [-1.539, 6.216, 5.343], [3.078, 3.549, 5.33], [-0.008, 3.553, 5.351], [1.54, 0.897, 7.169], [3.083, 3.538, 7.202], [-1.539, 6.215, 7.22], [-0.006, 3.551, 7.238], [-3.07, 8.881, 7.279], [-4.618, 6.229, 7.294], [-3.075, 3.543, 7.296], [1.538, 2.668, 7.801], [-7.667, 8.006, 7.824], [-3.07, 5.337, 7.893], [-0.015, 5.319, 7.876], [-1.533, 7.98, 7.892], [-4.642, 8.031, 7.892], [-1.525, 2.619, 7.883], [0.223, 0.298, 9.679], [1.425, 2.457, 9.658], [-1.52, 7.658, 9.762], [-2.813, 5.506, 9.767], [-4.934, 8.292, 9.76], [-0.245, 5.437, 9.75], [-1.376, 2.264, 9.747], [-3.393, 7.369, 11.186], [1.337, 4.278, 11.146], [-1.509, 4.028, 11.184], [3.264, 2.235, 11.211], [-6.187, 6.88, 11.211], [-4.351, 4.557, 11.272], [-0.238, 2.663, 13.09], [-2.752, 10.177, 13.382], [-4.028, 6.138, 13.389], [-1.767, 7.647, 13.416], [-2.86, 3.31, 13.474], [-5.007, 8.707, 13.396], [-0.784, 5.299, 13.272], [2.316, 3.388, 13.361], [-1.561, 2.762, 15.497], [1.189, 1.409, 15.351], [-0.091, 6.856, 15.297], [-3.363, 8.117, 15.359], [0.701, 4.054, 15.267], [3.474, 2.783, 15.416], [-2.388, 5.471, 15.357], [-5.674, 6.828, 15.409], [2.073, 3.504, 17.447], [-7.164, 7.436, 17.403], [-0.867, 4.77, 17.341], [-4.037, 6.147, 17.312], [-0.146, 2.101, 17.482], [-4.857, 8.785, 17.41], [-3.234, 3.482, 17.336], [-1.72, 7.459, 17.329], [1.364, 1.428, 19.442], [-3.238, 8.108, 19.375], [-1.769, 2.828, 19.42], [-0.173, 6.793, 19.295], [3.627, 2.786, 19.409], [-5.557, 6.766, 19.385], [0.587, 4.153, 19.454], [-2.494, 5.474, 19.313]]}}, {"contact_face": "(110)", "contact_strains_percent": [1.0, -5.0], "area_angstrom2": 65.5, "formula": "C72Pd36Si80Zn31", "electron_barrier_eV": 1.32, "hole_barrier_eV": 1.82, "interface_energy_J_per_m2": 1.71, "rough_electron_barrier_at_the_opposite_face_eV": 1.69, "k_mesh": [6, 2, 1], "largest_force_eV_per_angstrom": 0.094, "relaxation_settled": true, "thickest_mixed_layer_angstrom": 0.0, "contact_atoms": 67, "contact_atoms_over_3.6_angstrom_from_the_semiconductors": 49, "structure_from_the_learned_potential": {"lattice_angstrom": [[4.614, 2.664, 0.0], [-6.152, 10.655, 0.0], [-0.84, 2.319, 39.332]], "species": ["Pd", "Zn", "Pd", "Zn", "Zn", "Zn", "Pd", "Zn", "Pd", "Pd", "Zn", "Zn", "Zn", "Pd", "Zn", "Pd", "Pd", "Pd", "Pd", "Pd", "Si", "Si", "Si", "Si", "Si", "Si", "Si", "Si", "C", "C", "C", "C", "C", "C", "C", "C", "Si", "Si", "Si", "Si", "Si", "Si", "Si", "Si", "C", "C", "C", "C", "C", "C", "C", "C", "Si", "Si", "Si", "Si", "Si", "Si", "Si", "Si", "C", "C", "C", "C", "C", "C", "C", "C", "Si", "Si", "Si", "Si", "Si", "Si", "Si", "Si", "C", "C", "C", "C", "C", "C", "C", "C", "Si", "Si", "Si", "Si", "Si", "Si", "Si", "Si", "C", "C", "C", "C", "C", "C", "C", "C", "Si", "Si", "Si", "Si", "Si", "Si", "Si", "Si", "C", "C", "C", "C", "C", "C", "C", "C", "Si", "Si", "Si", "Si", "Si", "Si", "Si", "Si", "C", "C", "C", "C", "C", "C", "C", "C", "Si", "Si", "Si", "Si", "Si", "Si", "Si", "Si", "C", "C", "C", "C", "C", "C", "C", "C", "Si", "Si", "Si", "Si", "Si", "Si", "Si", "Si", "C", "C", "C", "C", "C", "C", "C", "C", "Si", "Si", "Si", "Si", "Si", "Si", "Si", "Si", "Pd", "Pd", "Pd", "Pd", "Pd", "Pd", "Zn", "Zn", "Pd", "Zn", "Zn", "Zn", "Pd", "Zn", "Zn", "Pd", "Pd", "Zn", "Zn", "Zn", "Zn", "Zn", "Pd", "Pd", "Pd", "Pd", "Pd", "Zn", "Zn", "Zn", "Zn", "Zn", "Pd", "Pd", "Pd", "Pd", "Pd", "Zn", "Zn", "Zn", "Zn", "Zn", "Pd", "Pd", "Pd", "Pd", "Pd"], "cartesian_positions_angstrom": [[-2.56, 5.171, -14.928], [3.75, 5.933, -14.796], [-3.66, 10.111, -14.976], [-1.376, 11.477, -14.898], [-0.267, 6.454, -14.914], [2.067, 2.002, -14.834], [1.451, 4.517, -15.016], [-3.094, 7.62, -14.952], [4.329, 3.359, -14.867], [-0.807, 8.969, -15.021], [0.449, 8.091, -12.85], [-4.949, 10.689, -12.783], [2.849, 4.056, -12.825], [-2.647, 12.062, -12.574], [-2.268, 9.472, -12.831], [0.023, 10.756, -12.823], [2.683, 6.603, -12.45], [0.332, 5.346, -12.635], [-1.945, 6.952, -12.652], [0.738, 2.574, -12.716], [0.012, 10.664, -10.447], [-3.057, 10.715, -10.43], [-0.04, -0.045, -10.44], [-1.546, 7.956, -10.444], [-3.009, 5.308, -10.425], [1.49, 2.66, -10.438], [3.074, 5.395, -10.39], [0.007, 5.336, -10.347], [-3.063, 8.906, -9.814], [-1.52, 11.536, -9.73], [3.055, 3.566, -9.834], [0.015, 8.865, -9.84], [1.537, 6.226, -9.701], [-1.528, 6.217, -9.718], [-4.64, 11.534, -9.794], [0.0, 3.561, -9.716], [-3.071, 8.891, -7.901], [-1.53, 11.542, -7.859], [0.005, 8.875, -7.909], [3.07, 3.557, -7.902], [1.54, 6.224, -7.828], [-4.622, 11.537, -7.889], [0.001, 3.553, -7.84], [-1.536, 6.221, -7.841], [-1.531, 9.761, -7.266], [-3.084, 7.113, -7.269], [-4.606, 9.77, -7.256], [-3.082, 12.434, -7.272], [1.543, 4.439, -7.242], [-0.006, 1.768, -7.258], [-0.0, 7.115, -7.239], [-1.534, 4.446, -7.225], [-3.078, 12.433, -5.363], [-0.002, 1.771, -5.356], [-1.535, 9.765, -5.362], [-4.609, 9.769, -5.357], [-0.001, 7.113, -5.347], [-3.081, 7.11, -5.361], [1.543, 4.438, -5.347], [-1.537, 4.444, -5.34], [-1.538, 11.543, -4.731], [1.539, 0.889, -4.725], [0.001, 8.885, -4.72], [-3.074, 8.882, -4.724], [1.536, 6.216, -4.717], [-1.541, 6.222, -4.72], [3.077, 3.549, -4.719], [0.001, 3.55, -4.72], [-1.538, 11.543, -2.832], [1.538, 0.888, -2.832], [0.0, 8.879, -2.832], [-3.076, 8.879, -2.832], [1.538, 6.215, -2.832], [-1.538, 6.215, -2.832], [3.076, 3.552, -2.832], [0.0, 3.552, -2.832], [0.0, 10.655, -2.209], [-3.076, 10.655, -2.209], [-3.076, 5.327, -2.209], [-1.538, 7.991, -2.209], [-1.538, 2.664, -2.209], [0.0, 5.327, -2.209], [0.0, 0.0, -2.209], [1.538, 2.664, -2.209], [0.0, 10.655, -0.315], [-3.076, 10.655, -0.315], [-3.076, 5.327, -0.315], [-1.538, 7.991, -0.315], [-1.538, 2.664, -0.315], [0.0, 5.327, -0.315], [0.0, 0.0, -0.315], [1.538, 2.664, -0.315], [-1.538, 11.543, 0.315], [1.538, 0.888, 0.315], [0.0, 8.879, 0.315], [-3.076, 8.879, 0.315], [1.538, 6.215, 0.315], [-1.538, 6.215, 0.315], [3.076, 3.552, 0.315], [0.0, 3.552, 0.315], [-1.538, 11.543, 2.203], [1.538, 0.888, 2.203], [0.0, 8.879, 2.203], [-3.076, 8.879, 2.203], [1.538, 6.215, 2.203], [-1.538, 6.215, 2.203], [3.076, 3.552, 2.203], [0.0, 3.552, 2.203], [-3.076, 12.431, 2.826], [0.0, 1.776, 2.826], [-1.538, 9.767, 2.826], [-4.614, 9.767, 2.826], [0.0, 7.103, 2.826], [-3.076, 7.103, 2.826], [1.538, 4.44, 2.826], [-1.538, 4.44, 2.826], [-3.074, 12.426, 4.72], [0.004, 1.774, 4.716], [-1.54, 9.766, 4.725], [-4.614, 9.763, 4.725], [-0.003, 7.106, 4.719], [-3.079, 7.104, 4.724], [1.541, 4.44, 4.713], [-1.538, 4.442, 4.716], [-1.539, 11.54, 5.365], [1.539, 0.884, 5.358], [-0.004, 8.879, 5.363], [-3.076, 8.878, 5.367], [1.536, 6.218, 5.343], [-1.541, 6.217, 5.356], [3.08, 3.548, 5.343], [0.004, 3.553, 5.341], [1.534, 6.218, 7.22], [0.006, 3.553, 7.218], [3.081, 3.546, 7.221], [-1.543, 6.213, 7.24], [-4.612, 11.539, 7.244], [-1.539, 11.538, 7.254], [-0.006, 8.876, 7.251], [-3.077, 8.876, 7.258], [3.077, 5.326, 7.822], [0.001, 5.328, 7.855], [1.545, 2.664, 7.857], [1.532, 7.987, 7.873], [-6.151, 10.651, 7.879], [-4.614, 7.988, 7.892], [-1.541, 7.98, 7.893], [-3.08, 10.654, 7.897], [-1.533, 2.666, 9.687], [0.011, 5.318, 9.741], [1.546, 2.681, 9.743], [1.522, 7.972, 9.765], [-0.006, 0.0, 9.774], [-4.608, 7.988, 9.788], [-1.543, 7.968, 9.793], [-3.081, 10.658, 9.798], [0.002, 3.55, 10.332], [1.547, 6.192, 10.369], [3.078, 3.578, 10.374], [1.517, 0.915, 10.407], [-0.007, 8.865, 10.412], [-1.543, 6.167, 10.408], [-1.533, 11.543, 10.423], [-3.068, 8.875, 10.428], [-0.186, 3.436, 12.206], [-1.57, 5.676, 12.228], [3.235, 3.903, 12.242], [1.227, 1.113, 12.255], [1.876, 6.17, 12.249], [-0.304, 9.035, 12.284], [-2.74, 9.044, 12.301], [-1.493, 11.237, 12.303], [0.224, 5.304, 13.675], [-1.613, 13.119, 13.705], [1.668, 2.937, 13.714], [-3.375, 10.911, 13.735], [-4.258, 8.158, 13.807], [1.236, 8.046, 13.773], [-1.44, 7.42, 13.976], [0.978, 1.276, 15.67], [-1.356, 2.631, 15.73], [3.23, 2.732, 15.884], [-0.452, 9.015, 15.901], [-1.818, 5.137, 15.932], [-1.579, 11.253, 15.968], [0.869, 4.081, 15.951], [-3.814, 9.759, 15.994], [-2.704, 7.492, 16.134], [0.379, 6.637, 16.098], [-1.154, 7.141, 18.173], [1.946, 6.037, 18.019], [-3.233, 11.734, 17.975], [-4.541, 8.095, 18.05], [0.04, 2.265, 17.959], [1.153, 8.428, 18.17], [-0.407, 4.739, 18.134], [-5.561, 10.475, 17.959], [-2.2, 9.432, 18.078], [2.363, 3.57, 18.11], [-1.862, 5.33, 20.246], [1.034, 4.183, 20.239], [-3.966, 9.925, 20.072], [-0.59, 8.946, 20.189], [3.872, 3.043, 20.152], [0.463, 6.616, 20.221], [-1.256, 2.866, 20.181], [-1.653, 11.26, 20.122], [-2.914, 7.644, 20.152], [1.535, 1.703, 20.116], [2.027, 6.152, 22.312], [0.196, 2.338, 22.291], [-4.747, 8.039, 22.223], [-1.216, 7.193, 22.278], [-3.11, 11.84, 22.216], [-0.302, 4.828, 22.386], [2.522, 3.666, 22.307], [-2.475, 9.403, 22.24], [1.124, 8.511, 22.212], [-5.415, 10.503, 22.246]]}, "structure_relaxed_in_r2scan": {"lattice_angstrom": [[4.614, 2.664, 0.0], [-6.152, 10.655, 0.0], [-0.815, 2.315, 39.319]], "species": ["Pd", "Zn", "Pd", "Zn", "Zn", "Zn", "Pd", "Zn", "Pd", "Pd", "Zn", "Zn", "Zn", "Pd", "Zn", "Pd", "Pd", "Pd", "Pd", "Pd", "Si", "Si", "Si", "Si", "Si", "Si", "Si", "Si", "C", "C", "C", "C", "C", "C", "C", "C", "Si", "Si", "Si", "Si", "Si", "Si", "Si", "Si", "C", "C", "C", "C", "C", "C", "C", "C", "Si", "Si", "Si", "Si", "Si", "Si", "Si", "Si", "C", "C", "C", "C", "C", "C", "C", "C", "Si", "Si", "Si", "Si", "Si", "Si", "Si", "Si", "C", "C", "C", "C", "C", "C", "C", "C", "Si", "Si", "Si", "Si", "Si", "Si", "Si", "Si", "C", "C", "C", "C", "C", "C", "C", "C", "Si", "Si", "Si", "Si", "Si", "Si", "Si", "Si", "C", "C", "C", "C", "C", "C", "C", "C", "Si", "Si", "Si", "Si", "Si", "Si", "Si", "Si", "C", "C", "C", "C", "C", "C", "C", "C", "Si", "Si", "Si", "Si", "Si", "Si", "Si", "Si", "C", "C", "C", "C", "C", "C", "C", "C", "Si", "Si", "Si", "Si", "Si", "Si", "Si", "Si", "C", "C", "C", "C", "C", "C", "C", "C", "Si", "Si", "Si", "Si", "Si", "Si", "Si", "Si", "Pd", "Pd", "Pd", "Pd", "Pd", "Pd", "Zn", "Zn", "Pd", "Zn", "Zn", "Zn", "Pd", "Zn", "Zn", "Pd", "Pd", "Zn", "Zn", "Zn", "Zn", "Zn", "Pd", "Pd", "Pd", "Pd", "Pd", "Zn", "Zn", "Zn", "Zn", "Zn", "Pd", "Pd", "Pd", "Pd", "Pd", "Zn", "Zn", "Zn", "Zn", "Zn", "Pd", "Pd", "Pd", "Pd", "Pd"], "cartesian_positions_angstrom": [[-2.498, 5.232, -14.953], [3.712, 5.924, -14.833], [-3.672, 10.137, -14.933], [-1.384, 11.491, -14.908], [-0.178, 6.504, -14.972], [2.047, 2.005, -14.823], [1.45, 4.501, -14.983], [-3.104, 7.647, -14.954], [4.312, 3.357, -14.86], [-0.824, 8.983, -14.983], [0.537, 8.154, -12.846], [-5.006, 10.741, -12.749], [2.846, 4.058, -12.788], [-2.668, 12.063, -12.597], [-2.266, 9.521, -12.792], [0.032, 10.814, -12.856], [2.67, 6.611, -12.465], [0.309, 5.388, -12.653], [-1.876, 7.054, -12.71], [0.702, 2.619, -12.752], [0.01, 10.656, -10.468], [-3.047, 10.714, -10.412], [-0.04, -0.065, -10.415], [-1.554, 7.936, -10.455], [-3.025, 5.276, -10.416], [1.494, 2.644, -10.47], [3.073, 5.378, -10.397], [-0.002, 5.32, -10.361], [-3.062, 8.897, -9.811], [-1.508, 11.519, -9.707], [3.052, 3.554, -9.825], [0.009, 8.854, -9.844], [1.526, 6.199, -9.694], [-1.535, 6.194, -9.723], [-4.638, 11.523, -9.789], [0.004, 3.55, -9.722], [-3.07, 8.887, -7.903], [-1.526, 11.532, -7.854], [0.002, 8.868, -7.915], [3.067, 3.55, -7.901], [1.536, 6.21, -7.832], [-4.622, 11.529, -7.889], [0.002, 3.547, -7.85], [-1.538, 6.209, -7.852], [-1.53, 9.752, -7.253], [-3.084, 7.105, -7.266], [-4.604, 9.764, -7.242], [-3.081, 12.428, -7.263], [1.542, 4.43, -7.23], [-0.006, 1.764, -7.252], [-0.002, 7.107, -7.236], [-1.537, 4.435, -7.22], [-3.079, 12.43, -5.363], [-0.003, 1.768, -5.356], [-1.535, 9.758, -5.36], [-4.609, 9.766, -5.354], [-0.002, 7.108, -5.349], [-3.081, 7.104, -5.363], [1.541, 4.434, -5.345], [-1.537, 4.438, -5.34], [-1.539, 11.539, -4.726], [1.538, 0.886, -4.72], [0.001, 8.88, -4.716], [-3.074, 8.876, -4.72], [1.536, 6.214, -4.714], [-1.541, 6.218, -4.718], [3.077, 3.547, -4.716], [0.001, 3.546, -4.715], [-1.538, 11.543, -2.832], [1.538, 0.888, -2.832], [0.0, 8.879, -2.832], [-3.076, 8.879, -2.832], [1.538, 6.215, -2.832], [-1.538, 6.215, -2.832], [3.076, 3.552, -2.832], [0.0, 3.552, -2.832], [0.0, 10.655, -2.209], [-3.076, 10.655, -2.209], [-3.076, 5.327, -2.209], [-1.538, 7.991, -2.209], [-1.538, 2.664, -2.209], [0.0, 5.327, -2.209], [0.0, 0.0, -2.209], [1.538, 2.664, -2.209], [0.0, 10.655, -0.315], [-3.076, 10.655, -0.315], [-3.076, 5.327, -0.315], [-1.538, 7.991, -0.315], [-1.538, 2.664, -0.315], [0.0, 5.327, -0.315], [0.0, 0.0, -0.315], [1.538, 2.664, -0.315], [-1.538, 11.543, 0.315], [1.538, 0.888, 0.315], [0.0, 8.879, 0.315], [-3.076, 8.879, 0.315], [1.538, 6.215, 0.315], [-1.538, 6.215, 0.315], [3.076, 3.552, 0.315], [0.0, 3.552, 0.315], [-1.538, 11.543, 2.203], [1.538, 0.888, 2.203], [0.0, 8.879, 2.203], [-3.076, 8.879, 2.203], [1.538, 6.215, 2.203], [-1.538, 6.215, 2.203], [3.076, 3.552, 2.203], [0.0, 3.552, 2.203], [-3.076, 12.431, 2.826], [0.0, 1.776, 2.826], [-1.538, 9.767, 2.826], [-4.614, 9.767, 2.826], [0.0, 7.103, 2.826], [-3.076, 7.103, 2.826], [1.538, 4.44, 2.826], [-1.538, 4.44, 2.826], [-3.075, 12.426, 4.72], [0.002, 1.773, 4.717], [-1.541, 9.765, 4.725], [-4.614, 9.764, 4.725], [-0.004, 7.104, 4.719], [-3.08, 7.103, 4.725], [1.539, 4.439, 4.714], [-1.539, 4.44, 4.716], [-1.54, 11.539, 5.36], [1.538, 0.884, 5.354], [-0.005, 8.878, 5.36], [-3.077, 8.878, 5.364], [1.535, 6.217, 5.341], [-1.542, 6.215, 5.352], [3.078, 3.547, 5.343], [0.002, 3.551, 5.34], [1.528, 6.216, 7.222], [0.003, 3.552, 7.222], [3.077, 3.544, 7.225], [-1.546, 6.21, 7.241], [-4.615, 11.538, 7.244], [-1.54, 11.538, 7.253], [-0.009, 8.874, 7.253], [-3.078, 8.875, 7.26], [3.072, 5.326, 7.818], [-0.005, 5.325, 7.849], [1.54, 2.663, 7.852], [1.527, 7.984, 7.865], [-6.154, 10.65, 7.872], [-4.615, 7.988, 7.884], [-1.543, 7.975, 7.89], [-3.082, 10.656, 7.888], [-1.542, 2.662, 9.686], [-0.003, 5.309, 9.74], [1.536, 2.678, 9.745], [1.519, 7.968, 9.763], [-0.008, 0.0, 9.774], [-4.611, 7.989, 9.785], [-1.544, 7.965, 9.798], [-3.082, 10.663, 9.795], [-0.008, 3.544, 10.329], [1.532, 6.184, 10.358], [3.071, 3.571, 10.365], [1.513, 0.915, 10.406], [-0.007, 8.868, 10.407], [-1.552, 6.158, 10.41], [-1.533, 11.544, 10.417], [-3.068, 8.882, 10.418], [-0.201, 3.439, 12.208], [-1.576, 5.635, 12.237], [3.256, 3.869, 12.231], [1.206, 1.125, 12.256], [1.844, 6.202, 12.234], [-0.302, 9.06, 12.276], [-2.728, 9.066, 12.282], [-1.488, 11.22, 12.296], [0.25, 5.298, 13.681], [-1.595, 13.084, 13.718], [1.691, 2.95, 13.715], [-3.382, 10.931, 13.745], [-4.232, 8.186, 13.798], [1.193, 8.072, 13.792], [-1.441, 7.4, 13.942], [0.952, 1.269, 15.662], [-1.346, 2.63, 15.855], [3.215, 2.706, 15.866], [-0.42, 8.996, 15.889], [-1.841, 5.136, 15.914], [-1.561, 11.233, 15.943], [0.882, 4.075, 15.955], [-3.812, 9.764, 16.004], [-2.682, 7.511, 16.119], [0.384, 6.61, 16.105], [-1.152, 7.147, 18.168], [1.92, 6.041, 18.057], [-3.236, 11.727, 17.957], [-4.521, 8.106, 18.042], [0.084, 2.267, 18.01], [1.162, 8.442, 18.16], [-0.438, 4.726, 18.113], [-5.571, 10.474, 17.958], [-2.169, 9.445, 18.074], [2.387, 3.577, 18.111], [-1.875, 5.334, 20.257], [1.034, 4.202, 20.219], [-3.943, 9.936, 20.056], [-0.587, 8.962, 20.191], [3.893, 3.06, 20.16], [0.442, 6.625, 20.217], [-1.247, 2.875, 20.204], [-1.636, 11.285, 20.122], [-2.902, 7.651, 20.162], [1.57, 1.725, 20.14], [2.027, 6.17, 22.307], [0.214, 2.346, 22.298], [-4.728, 8.059, 22.212], [-1.235, 7.191, 22.29], [-3.092, 11.86, 22.23], [-0.281, 4.831, 22.384], [2.525, 3.683, 22.305], [-2.456, 9.433, 22.24], [1.099, 8.512, 22.235], [-5.395, 10.517, 22.253]]}}, {"contact_face": "(110)", "contact_strains_percent": [5.2, -0.2], "area_angstrom2": 57.4, "formula": "C56Pd28Si63Zn25", "electron_barrier_eV": 1.4, "hole_barrier_eV": 1.74, "interface_energy_J_per_m2": 1.81, "rough_electron_barrier_at_the_opposite_face_eV": 1.68, "k_mesh": [4, 4, 1], "largest_force_eV_per_angstrom": 0.041, "relaxation_settled": true, "thickest_mixed_layer_angstrom": 0.0, "contact_atoms": 53, "contact_atoms_over_3.6_angstrom_from_the_semiconductors": 34, "structure_from_the_learned_potential": {"lattice_angstrom": [[6.152, 5.327, 0.0], [-7.689, 2.664, 0.0], [4.262, 1.287, 35.84]], "species": ["Pd", "Zn", "Pd", "Pd", "Pd", "Zn", "Zn", "Zn", "Pd", "Pd", "Zn", "Zn", "Zn", "Zn", "Pd", "Pd", "Si", "Si", "Si", "Si", "Si", "Si", "Si", "C", "C", "C", "C", "C", "C", "C", "Si", "Si", "Si", "Si", "Si", "Si", "Si", "C", "C", "C", "C", "C", "C", "C", "Si", "Si", "Si", "Si", "Si", "Si", "Si", "C", "C", "C", "C", "C", "C", "C", "Si", "Si", "Si", "Si", "Si", "Si", "Si", "C", "C", "C", "C", "C", "C", "C", "Si", "Si", "Si", "Si", "Si", "Si", "Si", "C", "C", "C", "C", "C", "C", "C", "Si", "Si", "Si", "Si", "Si", "Si", "Si", "C", "C", "C", "C", "C", "C", "C", "Si", "Si", "Si", "Si", "Si", "Si", "Si", "C", "C", "C", "C", "C", "C", "C", "Si", "Si", "Si", "Si", "Si", "Si", "Si", "C", "C", "C", "C", "C", "C", "C", "Si", "Si", "Si", "Si", "Si", "Si", "Si", "Pd", "Pd", "Pd", "Pd", "Zn", "Zn", "Zn", "Pd", "Pd", "Zn", "Pd", "Pd", "Zn", "Zn", "Zn", "Zn", "Zn", "Pd", "Pd", "Pd", "Pd", "Zn", "Zn", "Zn", "Zn", "Pd", "Pd", "Pd", "Pd", "Zn", "Zn", "Zn", "Zn", "Pd", "Pd", "Pd", "Pd"], "cartesian_positions_angstrom": [[-1.028, 1.332, -14.795], [-3.734, 1.332, -14.796], [2.03, 3.962, -14.801], [-0.281, 6.636, -14.788], [-3.323, 4.005, -14.794], [1.646, 1.319, -14.763], [-2.943, 6.642, -14.729], [-0.648, 3.982, -14.72], [3.493, 5.376, -12.814], [-4.849, 2.644, -12.815], [-7.59, 2.65, -12.806], [0.894, 5.306, -12.807], [-2.19, 2.662, -12.801], [-4.474, 5.322, -12.765], [0.573, 2.579, -12.698], [-1.8, 5.331, -12.624], [3.094, 5.337, -10.456], [-4.621, 2.673, -10.439], [-3.02, 5.32, -10.431], [1.5, 2.655, -10.429], [-0.053, 5.328, -10.403], [-1.513, 2.657, -10.387], [-7.686, 2.674, -10.355], [3.08, 3.54, -9.834], [1.532, 6.21, -9.805], [-3.071, 3.55, -9.781], [-1.536, 0.892, -9.748], [-6.146, 3.562, -9.746], [-0.007, 3.567, -9.736], [-1.54, 6.235, -9.709], [3.079, 3.55, -7.908], [1.534, 6.215, -7.896], [-3.073, 3.553, -7.884], [-6.148, 3.556, -7.866], [-1.539, 0.892, -7.865], [0.0, 3.557, -7.855], [-1.538, 6.221, -7.838], [-4.609, 4.446, -7.26], [1.546, 4.441, -7.264], [-3.083, 1.778, -7.26], [4.604, 4.442, -7.252], [0.007, 7.106, -7.246], [0.0, 1.778, -7.244], [-1.541, 4.44, -7.241], [0.0, 1.777, -5.351], [1.542, 4.442, -5.36], [-4.612, 4.444, -5.359], [4.608, 4.441, -5.354], [-3.079, 1.778, -5.359], [-1.54, 4.44, -5.349], [0.004, 7.105, -5.351], [-6.149, 3.554, -4.722], [3.075, 3.552, -4.721], [-3.078, 3.552, -4.722], [-1.539, 6.218, -4.722], [-1.54, 0.89, -4.723], [0.002, 3.554, -4.723], [1.539, 6.215, -4.722], [-6.152, 3.552, -2.832], [3.076, 3.552, -2.832], [-3.076, 3.552, -2.832], [-1.538, 6.215, -2.832], [-1.538, 0.888, -2.832], [0.0, 3.552, -2.832], [1.538, 6.215, -2.832], [-4.614, 2.664, -2.209], [-3.076, 5.327, -2.209], [-1.538, 2.664, -2.209], [0.0, 5.327, -2.209], [0.0, 0.0, -2.209], [1.538, 2.664, -2.209], [3.076, 5.327, -2.209], [-4.614, 2.664, -0.315], [-3.076, 5.327, -0.315], [-1.538, 2.664, -0.315], [0.0, 5.327, -0.315], [0.0, 0.0, -0.315], [1.538, 2.664, -0.315], [3.076, 5.327, -0.315], [-6.152, 3.552, 0.315], [3.076, 3.552, 0.315], [-3.076, 3.552, 0.315], [-1.538, 6.215, 0.315], [-1.538, 0.888, 0.315], [0.0, 3.552, 0.315], [1.538, 6.215, 0.315], [-6.152, 3.552, 2.203], [3.076, 3.552, 2.203], [-3.076, 3.552, 2.203], [-1.538, 6.215, 2.203], [-1.538, 0.888, 2.203], [0.0, 3.552, 2.203], [1.538, 6.215, 2.203], [0.0, 1.776, 2.826], [1.538, 4.44, 2.826], [-4.614, 4.44, 2.826], [4.614, 4.44, 2.826], [-3.076, 1.776, 2.826], [-1.538, 4.44, 2.826], [0.0, 7.103, 2.826], [-0.007, 1.78, 4.731], [1.528, 4.439, 4.72], [-4.62, 4.434, 4.705], [4.62, 4.444, 4.725], [-3.065, 1.766, 4.721], [-1.536, 4.443, 4.715], [0.004, 7.104, 4.72], [-6.16, 3.552, 5.354], [3.071, 3.547, 5.318], [-3.076, 3.546, 5.317], [-1.528, 6.217, 5.36], [-1.528, 0.886, 5.404], [-0.013, 3.556, 5.382], [1.546, 6.216, 5.359], [-3.087, 3.55, 7.178], [3.068, 3.534, 7.179], [-6.173, 3.55, 7.24], [1.555, 6.215, 7.25], [-1.516, 6.206, 7.251], [-0.022, 3.56, 7.292], [-1.524, 0.878, 7.329], [-3.079, 5.322, 7.79], [-4.624, 2.686, 7.834], [1.522, 2.66, 7.846], [3.092, 5.285, 7.858], [0.039, 5.336, 7.908], [-1.591, 2.674, 7.926], [-1.514, 7.961, 7.946], [-3.222, 5.085, 9.648], [-4.553, 3.018, 9.685], [2.94, 4.908, 9.694], [1.685, 2.918, 9.709], [-1.981, 3.008, 9.789], [-1.2, 7.586, 9.816], [0.2, 5.614, 9.821], [-3.684, 1.366, 11.07], [-0.205, 3.719, 11.15], [4.685, 4.151, 11.171], [-6.165, 3.817, 11.202], [-1.048, 1.297, 11.388], [-1.736, 5.255, 12.944], [-4.848, 2.614, 13.13], [-4.436, 5.264, 13.12], [0.929, 5.311, 13.139], [3.535, 5.29, 13.207], [-2.195, 2.694, 13.19], [-1.39, 7.873, 13.249], [0.613, 2.581, 13.276], [2.08, 3.942, 15.101], [-1.013, 1.289, 15.122], [-0.22, 6.575, 15.135], [-3.318, 3.979, 15.129], [-0.637, 3.981, 15.108], [-3.713, 1.323, 15.15], [-2.922, 6.573, 15.125], [-5.962, 3.897, 15.161], [0.533, 2.613, 17.093], [3.616, 5.272, 17.083], [-1.774, 5.278, 17.118], [-4.84, 2.605, 17.144], [-2.147, 2.623, 17.107], [0.926, 5.261, 17.106], [-4.476, 5.278, 17.118], [-7.541, 2.609, 17.102], [-1.0, 1.275, 19.078], [2.072, 3.945, 19.084], [-3.31, 3.94, 19.089], [-0.229, 6.604, 19.078], [-3.678, 1.268, 19.08], [-0.623, 3.949, 19.095], [-6.002, 3.935, 19.1], [-2.937, 6.616, 19.08]]}, "structure_relaxed_in_r2scan": {"lattice_angstrom": [[6.152, 5.327, 0.0], [-7.689, 2.664, 0.0], [4.284, 1.189, 35.763]], "species": ["Pd", "Zn", "Pd", "Pd", "Pd", "Zn", "Zn", "Zn", "Pd", "Pd", "Zn", "Zn", "Zn", "Zn", "Pd", "Pd", "Si", "Si", "Si", "Si", "Si", "Si", "Si", "C", "C", "C", "C", "C", "C", "C", "Si", "Si", "Si", "Si", "Si", "Si", "Si", "C", "C", "C", "C", "C", "C", "C", "Si", "Si", "Si", "Si", "Si", "Si", "Si", "C", "C", "C", "C", "C", "C", "C", "Si", "Si", "Si", "Si", "Si", "Si", "Si", "C", "C", "C", "C", "C", "C", "C", "Si", "Si", "Si", "Si", "Si", "Si", "Si", "C", "C", "C", "C", "C", "C", "C", "Si", "Si", "Si", "Si", "Si", "Si", "Si", "C", "C", "C", "C", "C", "C", "C", "Si", "Si", "Si", "Si", "Si", "Si", "Si", "C", "C", "C", "C", "C", "C", "C", "Si", "Si", "Si", "Si", "Si", "Si", "Si", "C", "C", "C", "C", "C", "C", "C", "Si", "Si", "Si", "Si", "Si", "Si", "Si", "Pd", "Pd", "Pd", "Pd", "Zn", "Zn", "Zn", "Pd", "Pd", "Zn", "Pd", "Pd", "Zn", "Zn", "Zn", "Zn", "Zn", "Pd", "Pd", "Pd", "Pd", "Zn", "Zn", "Zn", "Zn", "Pd", "Pd", "Pd", "Pd", "Zn", "Zn", "Zn", "Zn", "Pd", "Pd", "Pd", "Pd"], "cartesian_positions_angstrom": [[-1.029, 1.441, -14.767], [-3.736, 1.444, -14.758], [2.014, 4.077, -14.738], [-0.286, 6.731, -14.747], [-3.317, 4.127, -14.747], [1.634, 1.437, -14.751], [-2.942, 6.752, -14.719], [-0.645, 4.089, -14.7], [3.522, 5.464, -12.8], [-4.864, 2.776, -12.817], [-7.572, 2.772, -12.796], [0.897, 5.474, -12.741], [-2.186, 2.768, -12.761], [-4.479, 5.459, -12.715], [0.581, 2.696, -12.685], [-1.816, 5.422, -12.64], [3.082, 5.308, -10.459], [-4.622, 2.645, -10.45], [-3.025, 5.29, -10.436], [1.5, 2.623, -10.43], [-0.04, 5.298, -10.386], [-1.513, 2.632, -10.382], [-7.691, 2.651, -10.353], [3.078, 3.514, -9.833], [1.533, 6.187, -9.795], [-3.072, 3.522, -9.785], [-1.539, 0.868, -9.752], [-6.148, 3.53, -9.744], [-0.005, 3.542, -9.73], [-1.538, 6.214, -9.724], [3.077, 3.528, -7.908], [1.536, 6.194, -7.892], [-3.074, 3.532, -7.885], [-6.149, 3.534, -7.866], [-1.538, 0.874, -7.865], [-0.0, 3.538, -7.853], [-1.537, 6.205, -7.845], [-4.609, 4.426, -7.257], [1.546, 4.422, -7.257], [-3.08, 1.76, -7.256], [4.605, 4.423, -7.25], [0.007, 7.087, -7.241], [0.001, 1.76, -7.238], [-1.542, 4.425, -7.24], [0.0, 1.765, -5.349], [1.543, 4.429, -5.358], [-4.612, 4.432, -5.358], [4.608, 4.43, -5.354], [-3.079, 1.766, -5.357], [-1.54, 4.429, -5.349], [0.003, 7.093, -5.35], [-6.149, 3.543, -4.72], [3.076, 3.542, -4.72], [-3.078, 3.542, -4.72], [-1.539, 6.208, -4.721], [-1.54, 0.88, -4.721], [0.002, 3.544, -4.721], [1.539, 6.205, -4.72], [-6.152, 3.552, -2.832], [3.076, 3.552, -2.832], [-3.076, 3.552, -2.832], [-1.538, 6.215, -2.832], [-1.538, 0.888, -2.832], [0.0, 3.552, -2.832], [1.538, 6.215, -2.832], [-4.614, 2.664, -2.209], [-3.076, 5.327, -2.209], [-1.538, 2.664, -2.209], [0.0, 5.327, -2.209], [0.0, 0.0, -2.209], [1.538, 2.664, -2.209], [3.076, 5.327, -2.209], [-4.614, 2.664, -0.315], [-3.076, 5.327, -0.315], [-1.538, 2.664, -0.315], [0.0, 5.327, -0.315], [0.0, 0.0, -0.315], [1.538, 2.664, -0.315], [3.076, 5.327, -0.315], [-6.152, 3.552, 0.315], [3.076, 3.552, 0.315], [-3.076, 3.552, 0.315], [-1.538, 6.215, 0.315], [-1.538, 0.888, 0.315], [0.0, 3.552, 0.315], [1.538, 6.215, 0.315], [-6.152, 3.552, 2.203], [3.076, 3.552, 2.203], [-3.076, 3.552, 2.203], [-1.538, 6.215, 2.203], [-1.538, 0.888, 2.203], [0.0, 3.552, 2.203], [1.538, 6.215, 2.203], [0.0, 1.776, 2.826], [1.538, 4.44, 2.826], [-4.614, 4.44, 2.826], [4.614, 4.44, 2.826], [-3.076, 1.776, 2.826], [-1.538, 4.44, 2.826], [0.0, 7.103, 2.826], [-0.012, 1.778, 4.732], [1.525, 4.438, 4.722], [-4.626, 4.433, 4.708], [4.615, 4.444, 4.728], [-3.069, 1.764, 4.723], [-1.541, 4.443, 4.716], [-0.002, 7.103, 4.723], [-6.166, 3.551, 5.355], [3.067, 3.545, 5.323], [-3.081, 3.546, 5.315], [-1.537, 6.216, 5.361], [-1.534, 0.885, 5.4], [-0.02, 3.556, 5.374], [1.54, 6.215, 5.356], [-3.095, 3.549, 7.174], [3.058, 3.53, 7.19], [-6.182, 3.549, 7.245], [1.544, 6.213, 7.244], [-1.533, 6.208, 7.257], [-0.035, 3.562, 7.282], [-1.535, 0.874, 7.329], [-3.093, 5.309, 7.812], [-4.628, 2.684, 7.827], [1.503, 2.661, 7.843], [3.078, 5.282, 7.858], [0.024, 5.341, 7.901], [-1.6, 2.67, 7.916], [-1.524, 7.964, 7.947], [-3.174, 5.052, 9.686], [-4.55, 2.946, 9.685], [2.927, 4.889, 9.691], [1.559, 2.991, 9.7], [-1.992, 2.953, 9.778], [-1.196, 7.608, 9.821], [0.161, 5.636, 9.821], [-3.602, 1.35, 11.09], [-0.274, 3.734, 11.155], [4.674, 4.167, 11.169], [-6.1, 3.878, 11.187], [-0.979, 1.289, 11.387], [-1.718, 5.274, 12.929], [-4.813, 2.624, 13.103], [-4.417, 5.264, 13.093], [0.957, 5.328, 13.094], [3.564, 5.299, 13.204], [-2.174, 2.71, 13.149], [-1.332, 7.867, 13.206], [0.64, 2.613, 13.248], [2.103, 3.955, 15.079], [-0.986, 1.296, 15.076], [-0.196, 6.582, 15.105], [-3.289, 3.988, 15.1], [-0.607, 3.988, 15.071], [-3.685, 1.329, 15.116], [-2.899, 6.584, 15.088], [-5.941, 3.92, 15.124], [0.554, 2.63, 17.061], [3.635, 5.271, 17.049], [-1.752, 5.287, 17.078], [-4.819, 2.619, 17.108], [-2.114, 2.631, 17.069], [0.938, 5.277, 17.074], [-4.448, 5.28, 17.096], [-7.519, 2.628, 17.062], [-0.982, 1.287, 19.042], [2.095, 3.959, 19.043], [-3.289, 3.94, 19.042], [-0.216, 6.62, 19.044], [-3.656, 1.273, 19.034], [-0.598, 3.966, 19.066], [-5.994, 3.943, 19.065], [-2.906, 6.631, 19.036]]}}], "notes_on_the_results": {"notes": ["in 1 of its 3 cells the two crystals have mixed, so the interface isn't abrupt: the barrier there is that of the mixed layer found, and not of the contact's own crystal and face, and the interface energy includes the heat of that reaction, as far as this thin cell and short search let it go", "the search could add or remove atoms at the chemical potentials given, as if from a reservoir, and the interface energy includes what that gained; had the two crystals been their only source, with pure elements left over, the same cells would give 2.47 J/m², or less if those elements reacted in turn"]}, "run_times": ["structure search with the learned potential PET-MAD, 4 runs (172 to 219 atoms): 829 to 1,216 s each on 16 vCPUs (AMD EPYC).", "r²SCAN relaxation in our DFT code, 3 runs (172 to 219 atoms): 325 to 478 s each on 16 vCPUs (Intel Xeon).", "r²SCAN single point in our DFT code (173 atoms): 902 s on 16 vCPUs (AMD EPYC).", "r²SCAN single point in our DFT code, 2 runs (172 to 219 atoms): 167 to 317 s each on 16 vCPUs (AMD EPYC, Intel Xeon)."]}